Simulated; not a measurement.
{"stack_from_the_bottom_up": "Ru(0001) | Mo-terminated Mo3Si(001)", "subject": "The electrical resistance and the adhesion of a clean, sharp join of two conductors, as at the floor of a via in a chip's wiring.", "series": ["Sharp joins with Ru(0001) (what changes is the other conductor, and with it the match of the lattices)", "Sharp joins with Mo-terminated Mo3Si(001) (what changes is the other conductor, and with it the match of the lattices)"], "method": {"structure": "Plane-wave PAW r²SCAN in our DFT code, at 0 K, with a smooth cutoff centred on 450 eV and no spin–orbit coupling. The slab has 139 atoms and 95 Å², with vacuum beyond it and a dipole correction. Its crystals share one plane lattice, at which each bulk was relaxed along the normal. Each lead's outer planes keep that bulk's spacing, and the upper ones move as one block. The rest was relaxed with 10 k-points in the plane and 0.2 eV of Gaussian smearing, without spin.", "search": "The learned potentials PET-MAD-XS and PET-MAD proposed forms, in 720 relaxations and short anneals. Those varied each crystal's translation and twin, and the number of each lead's atoms at its face (by whole formula units), which come from or go to its bulk. 2 of 2 independent searches ended within 0.01 J/m² of PET-MAD's lowest. r²SCAN relaxed 5 forms, and the lowest that kept both leads' crystals whole is given. The faces, their terminations and orientation, and the repeat were chosen, and not searched. Each material's atoms were kept near their own face, so deeper mixing and reaction weren't tried.", "resistance": "Landauer transmission at zero bias between two semi-infinite perfect crystals, from plane-wave PAW DFT in our DFT code, in r²SCAN, PBEsol and LAK (the meta-GGA of Lebeda, Aschebrock and Kümmel), all on one structure. The junction's potential comes from a slab of 306 atoms, with about 15 Å or more of each crystal, k-points that span 38 Å or more, a Gaussian smearing of 0.1 eV and no search for lower electronic states. Each crystal's potential comes from a bulk run of its own. The plane waves fade out smoothly around 450 eV in r²SCAN, 360 eV in PBEsol and 570 eV in LAK. The conductance per area, G, is averaged over the electrons' energies at 300 K, with the atoms at rest, and is summed over 52 inequivalent k-points in r²SCAN, on a fixed mesh of 10×10. With G₁ and G₂ the perfect crystals' ballistic conductances, the specific resistance is 1/G − (1/G₁ + 1/G₂)/2, a formula that takes the arriving electrons' directions to be randomised. 1 fΩ m² is 10⁻¹⁵ Ω m².", "adhesion": "The work of adhesion parts two materials. A bare lead is left with a perfect, pure face, for which any atoms come from or go to its bulk. Each half keeps the stack's plane lattice, and was shaken and relaxed by r²SCAN, with no search for reconstructions. The energies are single points with 20 k-points and 0.15 eV of smearing, extrapolated to none, each with a search for lower electronic states, which tries other magnetic orders in r²SCAN only. PBEsol and RPBE use r²SCAN's structures, scaled evenly to their own mean volume of the two leads."}, "checks_and_errors": {"resistance": "This method missed its lab check. On sharp joins of 27 pairs of elemental metals, the main method differed from the resistances measured in cold, mostly sputtered multilayers by a factor of 1.8 on average, with 16 too high, and several off by over threefold. A magnet counted by a quarter of the sum of its two spins' resistances. Without the 4 pairs that mix most in those samples the mean factor was 1.6. Where two pairs' measurements differ by over 75%, it ordered them rightly 83% of the time. Through a layer of h-BN it was many orders of magnitude under the one measurement, whose transferred sheet may not have been in clean contact. We found no usable measurement for a conducting liner, a residue or a compound's join. As a second code, SIESTA with TBtrans repeated 88 of our smaller junctions in PBEsol, on the same structures and by the same formula. Of those, 53 had a liner or residue, and 81 were drawn at random. It gave no result on 2 more. It hadn't finished 2 more. Our DFT code's whole resistance differed from SIESTA's by a median 1.9%, and by at most 17%.", "adhesion": "Works of adhesion missed our lab check, on 12 similar pairs, nearly all with Cu. Clean cells at 0 K differed from the measurements, most of which were made hot, by 99% of their size on average (10 too high).", "our_tests_of_these_stacks": "In 12 stacks, longer leads with refined k-points moved the resistance by under 4%, but by 9% through graphene. In eight, denser k-points moved the work by under 1%. Relaxing 4 Å more of each lead moved the work by up to 3%, and the resistance by up to 4% in six joins and by 5, 9 and 21% through three crystalline films. In 12 joins drawn at random, a search of twice the effort from another seed found a form over 0.01 J/m² lower once, by 0.02 J/m². Another orientation can change both values far more. ", "limits": "A real join is often rough, mixed or contaminated. A small repeat has no widely spaced misfit dislocations, and fixes the crystals' orientation and strain."}, "layers_in_r²SCAN": {"lower Ru": {"crystal": "hcp", "surface_cells": 15, "principal_strains_in_the_plane_percent": [1.1, -0.9], "strain_along_the_normal_percent": -0.1}, "upper Mo3Si": {"crystal": "A15", "surface_cells": 4, "principal_strains_in_the_plane_percent": [0.9, -1.1], "strain_along_the_normal_percent": 0.1, "least_angle_between_its_closest_rows_and_those_of_the_crystal_below_deg": 14}, "atoms_added_to_the_lower_and_the_upper_lead's_perfect_face": [-4, 0]}, "resistance": {"by_method": {"r²SCAN": {"specific_resistance_fOhm_m2": 1.24, "conductance_per_fOhm_m2": 0.4626, "perfect_crystal's_ballistic_conductance_per_fOhm_m2": {"lower Ru": 1.68, "upper Mo3Si": 0.805}, "percent_of_channels_reflected": {"lower Ru": 72.5, "upper Mo3Si": 42.6}, "percent_that_must_reflect_for_want_of_a_channel_at_the_same_wavevector_of_this_cell": {"lower Ru": 52.0, "upper Mo3Si": 0.0}, "change_in_the_resistance_on_every_other_k_point_percent": -2.1}, "PBEsol": {"specific_resistance_fOhm_m2": 1.25, "conductance_per_fOhm_m2": 0.4599, "perfect_crystal's_ballistic_conductance_per_fOhm_m2": {"lower Ru": 1.67, "upper Mo3Si": 0.794}, "percent_of_channels_reflected": {"lower Ru": 72.5, "upper Mo3Si": 42.0}, "percent_that_must_reflect_for_want_of_a_channel_at_the_same_wavevector_of_this_cell": {"lower Ru": 53.0, "upper Mo3Si": 1.0}, "change_in_the_resistance_on_every_other_k_point_percent": -0.9}, "LAK": {"specific_resistance_fOhm_m2": 1.25, "conductance_per_fOhm_m2": 0.4641, "perfect_crystal's_ballistic_conductance_per_fOhm_m2": {"lower Ru": 1.69, "upper Mo3Si": 0.815}, "percent_of_channels_reflected": {"lower Ru": 72.5, "upper Mo3Si": 43.1}, "percent_that_must_reflect_for_want_of_a_channel_at_the_same_wavevector_of_this_cell": {"lower Ru": 52.0, "upper Mo3Si": 0.0}, "change_in_the_resistance_on_every_other_k_point_percent": -3.2}}, "range_across_methods_as_percent_of_their_mean": 0.2, "what_it_adds_to_a_via_of_10_by_10_nm_in_r²SCAN_ohm": 12.4, "specific_resistance_if_the_join_scattered_every_electron_at_random_from_r²SCAN's_leads_fOhm_m2": 0.918}, "adhesion": {"lower Ru | upper Mo3Si": {"work_of_adhesion_J_m2": {"r²SCAN": 5.04, "PBEsol": 5.37, "RPBE": 4.34}, "work_functions_of_the_parted_faces_in_r²SCAN_eV": {"lower half": 4.95, "upper half": 4.02}}}, "with_copper_for_comparison": {"Cu(111) | Ru(0001)": {"specific_resistance_fOhm_m2": {"r²SCAN": 1.05, "PBEsol": 1.06, "LAK": 1.04}, "work_of_adhesion_J_m2": {"r²SCAN": 3.33, "PBEsol": 3.56, "RPBE": 2.57}}, "Cu(111) | Mo-terminated Mo3Si(001)": {"specific_resistance_fOhm_m2": {"r²SCAN": 1.91, "PBEsol": 1.9, "LAK": 1.9}, "work_of_adhesion_J_m2": {"r²SCAN": 3.56, "PBEsol": 3.83, "RPBE": 2.85}}}, "bonds_and_charges_in_r²SCAN": {"lower Ru | upper Mo3Si": {"spacing_of_the_two_first_layers_A": 0.19, "their_ranges_of_heights_A": [0.26, 0.51], "pairs_of_the_two_materials": {"Ru-Si": {"shortest_A": 2.36, "within_3.07_A": {"per_nm2": 8.4, "mean_A": 2.64}}, "Ru-Mo": {"shortest_A": 2.5, "within_3.48_A": {"per_nm2": 60.9, "mean_A": 2.81}}}, "atoms_at_the_interface": {"lower Ru": {"Ru": {"atoms": 11, "mean_bader_charge_e": -0.32}}, "upper Mo3Si": {"Mo": {"atoms": 4, "mean_bader_charge_e": 0.71}}}}, "the leads' deeper relaxed planes": {"lower Ru": {"Ru": {"atoms": 30, "mean_bader_charge_e": -0.02}}, "upper Mo3Si": {"Si": {"atoms": 8, "mean_bader_charge_e": -0.48}, "Mo": {"atoms": 24, "mean_bader_charge_e": 0.23}}}, "net_bader_charge_e_per_nm2": {"lower Ru": -4.5, "upper Mo3Si": 4.5}}, "notes": ["The first layers of the lower Ru and the upper Mo3Si interlock, with mean heights under 0.5 Å apart, so that interface has one mixed layer.", "In r²SCAN, PBEsol and LAK: a crystal's potential in the slab strays from its bulk's by over 0.15 eV somewhere, so the slab may be too short."], "structure": {"about": "The relaxed slab. Its first 30 atoms and its next 32 are perfect crystal, which the lower and the upper lead continue.", "cell_A": [[9.759, 0.0, 0.0], [0.1875, 9.7554, 0.0], [0.0, 0.0, 33.0]], "atoms_A": [["Ru", -0.002, -0.002, 8.63], ["Ru", 0.698, 2.599, 8.63], ["Ru", 1.399, 5.2, 8.63], ["Ru", 2.099, 7.802, 8.63], ["Ru", 2.612, 0.648, 8.63], ["Ru", 3.313, 3.249, 8.63], ["Ru", 4.014, 5.851, 8.63], ["Ru", 4.714, 8.452, 8.63], ["Ru", 5.227, 1.298, 8.63], ["Ru", 5.928, 3.9, 8.63], ["Ru", 6.629, 6.501, 8.63], ["Ru", 7.329, 9.103, 8.63], ["Ru", 7.842, 1.949, 8.63], ["Ru", 8.543, 4.55, 8.63], ["Ru", 9.243, 7.152, 8.63], ["Ru", 0.595, 8.24, 6.5], ["Ru", 1.108, 1.086, 6.5], ["Ru", 1.808, 3.688, 6.5], ["Ru", 2.509, 6.289, 6.5], ["Ru", 3.209, 8.891, 6.5], ["Ru", 3.723, 1.737, 6.5], ["Ru", 4.423, 4.338, 6.5], ["Ru", 5.124, 6.94, 6.5], ["Ru", 5.824, 9.541, 6.5], ["Ru", 6.337, 2.387, 6.5], ["Ru", 7.038, 4.989, 6.5], ["Ru", 7.739, 7.59, 6.5], ["Ru", 8.252, 0.436, 6.5], ["Ru", 8.952, 3.037, 6.5], ["Ru", 9.653, 5.639, 6.5], ["Si", 2.796, 0.306, 22.032], ["Si", 7.675, 0.306, 22.032], ["Si", 2.889, 5.184, 22.032], ["Si", 7.769, 5.184, 22.032], ["Mo", 0.518, 8.842, 22.032], ["Mo", 5.398, 8.842, 22.032], ["Mo", 0.424, 3.965, 22.032], ["Mo", 5.304, 3.965, 22.032], ["Mo", 0.381, 1.525, 22.032], ["Mo", 5.261, 1.525, 22.032], ["Mo", 0.475, 6.403, 22.032], ["Mo", 5.354, 6.403, 22.032], ["Mo", 2.843, 2.745, 23.254], ["Mo", 7.722, 2.745, 23.254], ["Mo", 2.936, 7.623, 23.254], ["Mo", 7.816, 7.623, 23.254], ["Si", 0.403, 2.745, 24.475], ["Si", 5.282, 2.745, 24.475], ["Si", 0.497, 7.623, 24.475], ["Si", 5.376, 7.623, 24.475], ["Mo", 4.016, 0.304, 24.475], ["Mo", 8.895, 0.304, 24.475], ["Mo", 4.109, 5.182, 24.475], ["Mo", 8.989, 5.182, 24.475], ["Mo", 1.576, 0.308, 24.475], ["Mo", 6.455, 0.308, 24.475], ["Mo", 1.669, 5.186, 24.475], ["Mo", 6.549, 5.186, 24.475], ["Mo", 2.843, 2.745, 25.697], ["Mo", 7.722, 2.745, 25.697], ["Mo", 2.936, 7.623, 25.697], ["Mo", 7.816, 7.623, 25.697], ["Ru", 2.509, 6.331, 15.127], ["Ru", 3.716, 1.741, 15.114], ["Ru", 6.373, 2.431, 15.06], ["Ru", 5.148, 7.027, 14.886], ["Ru", 5.886, 9.611, 14.962], ["Ru", 8.352, 0.438, 15.01], ["Ru", 6.958, 5.052, 15.008], ["Ru", 9.64, 5.56, 14.985], ["Ru", 0.58, 8.139, 14.866], ["Ru", 0.193, 9.744, 12.875], ["Ru", 0.697, 2.586, 12.94], ["Ru", 1.406, 5.189, 12.947], ["Ru", 2.118, 7.791, 12.861], ["Ru", 2.65, 0.647, 12.897], ["Ru", 3.301, 3.239, 12.904], ["Ru", 3.987, 5.873, 12.885], ["Ru", 4.728, 8.502, 12.868], ["Ru", 5.219, 1.343, 12.906], ["Ru", 5.913, 3.897, 12.91], ["Ru", 6.653, 6.522, 12.88], ["Ru", 7.362, 9.088, 12.898], ["Ru", 7.842, 1.935, 12.889], ["Ru", 8.51, 4.535, 12.9], ["Ru", 9.206, 7.125, 12.846], ["Ru", 0.595, 8.237, 10.742], ["Ru", 1.116, 1.081, 10.751], ["Ru", 1.798, 3.692, 10.784], ["Ru", 2.514, 6.275, 10.752], ["Ru", 3.209, 8.901, 10.754], ["Ru", 3.728, 1.739, 10.742], ["Ru", 4.421, 4.349, 10.762], ["Ru", 5.121, 6.947, 10.753], ["Ru", 5.837, 9.561, 10.75], ["Ru", 6.338, 2.397, 10.759], ["Ru", 7.025, 4.988, 10.75], ["Ru", 7.729, 7.596, 10.76], ["Ru", 8.26, 0.437, 10.744], ["Ru", 8.951, 3.041, 10.776], ["Ru", 9.66, 5.618, 10.751], ["Mo", 1.841, 3.64, 15.095], ["Mo", 8.828, 3.059, 15.077], ["Mo", 3.205, 8.829, 15.033], ["Mo", 7.738, 7.61, 15.543], ["Si", 2.736, 0.403, 17.193], ["Si", 7.585, 0.256, 17.232], ["Si", 2.949, 5.131, 17.192], ["Si", 7.87, 5.201, 17.184], ["Mo", 0.471, 8.955, 17.245], ["Mo", 5.363, 8.742, 17.266], ["Mo", 0.442, 4.059, 17.358], ["Mo", 5.369, 3.867, 17.281], ["Mo", 0.322, 1.644, 17.282], ["Mo", 5.236, 1.432, 17.289], ["Mo", 0.5, 6.512, 17.268], ["Mo", 5.413, 6.291, 17.258], ["Mo", 2.855, 2.761, 18.213], ["Mo", 7.708, 2.733, 18.194], ["Mo", 2.941, 7.638, 18.143], ["Mo", 7.8, 7.612, 18.278], ["Si", 0.405, 2.75, 19.657], ["Si", 5.281, 2.723, 19.637], ["Si", 0.503, 7.644, 19.615], ["Si", 5.362, 7.601, 19.626], ["Mo", 3.995, 0.286, 19.615], ["Mo", 8.872, 0.305, 19.621], ["Mo", 4.121, 5.171, 19.606], ["Mo", 8.998, 5.202, 19.635], ["Mo", 1.564, 0.321, 19.6], ["Mo", 6.442, 0.282, 19.637], ["Mo", 1.689, 5.212, 19.625], ["Mo", 6.573, 5.176, 19.615], ["Mo", 2.846, 2.746, 20.724], ["Mo", 7.722, 2.746, 20.717], ["Mo", 2.933, 7.627, 20.699], ["Mo", 7.817, 7.621, 20.76], ["Ru", 4.384, 4.42, 14.99], ["Ru", 1.153, 0.948, 14.976]]}, "run_times": ["r²SCAN relaxation of a bulk crystal, in our DFT code (2 atoms): 7 s on 8 vCPUs (AMD EPYC).", "r²SCAN relaxation of a bulk crystal, in our DFT code (8 atoms): 6 s on 16 vCPUs (AMD EPYC).", "r²SCAN relaxation of the bulk crystals on their common plane lattice, in our DFT code (8 atoms): 42 s on 16 vCPUs (AMD EPYC).", "search for the stack's forms with the learned potentials PET-MAD-XS and PET-MAD, 2 runs (139 atoms): 1,242 to 1,420 s each on 16 vCPUs (AMD EPYC).", "r²SCAN relaxation of the stack, in our DFT code, 5 runs (138 to 139 atoms): 749 to 2,622 s each on 16 vCPUs (AMD EPYC, Intel Xeon).", "r²SCAN single point of a strained bulk crystal, in our DFT code (2 atoms): 77 s on 16 vCPUs (AMD EPYC).", "r²SCAN single point, in our DFT code (139 atoms): 77 s on one H100.", "r²SCAN relaxation of one of the parted halves, in our DFT code, 2 runs (68 to 75 atoms): 97 to 144 s each on 16 vCPUs (AMD EPYC).", "r²SCAN single point, in our DFT code, 2 runs (68 to 75 atoms): 1,017 to 1,307 s each on 16 vCPUs (AMD EPYC).", "PBEsol relaxation of a bulk crystal, in our DFT code (2 atoms): 10 s on 8 vCPUs (AMD EPYC).", "PBEsol relaxation of a bulk crystal, in our DFT code (8 atoms): 8 s on 16 vCPUs (AMD EPYC).", "PBEsol single point, in our DFT code, 2 runs (68 to 75 atoms): 312 to 3,535 s each on 16 vCPUs (AMD EPYC, Intel Xeon).", "RPBE relaxation of a bulk crystal, in our DFT code (2 atoms): 7 s on 8 vCPUs (AMD EPYC).", "RPBE relaxation of a bulk crystal, in our DFT code (8 atoms): 9 s on 16 vCPUs (AMD EPYC).", "RPBE single point, in our DFT code, 2 runs (68 to 75 atoms): 286 to 2,970 s each on 16 vCPUs (AMD EPYC, Intel Xeon).", "PBEsol single point, in our DFT code (139 atoms): 49 s on one H100.", "RPBE single point, in our DFT code (139 atoms): 45 s on one H100.", "PBEsol single point of a strained bulk crystal, in our DFT code (2 atoms): 25 s on 16 vCPUs (AMD EPYC).", "RPBE single point of a strained bulk crystal, in our DFT code (2 atoms): 34 s on 16 vCPUs (Intel Xeon 6975P-C).", "r²SCAN transmission in our DFT code (306 atoms): 200 s on one H100.", "PBEsol transmission in our DFT code (306 atoms): 165 s on one H100.", "LAK transmission in our DFT code (306 atoms): 278 s on one H100."]}